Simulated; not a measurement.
{"reaction": "[Al(H₂O)₆]³⁺ + C₄H₂O₄²⁻ ⇌ [Al(C₄H₂O₄)(H₂O)₄]⁺ + 2 H₂O", "what": "Binding of C₄H₂O₄²⁻, to give Al(III) with 1 × maleate, at a net charge of +1", "ligand": {"name": "maleate", "as_a_neutral_molecule": "C₄H₄O₄", "SMILES_without_its_movable_protons,_and_with_its_donors_numbered": "[O-:1]C(=[O:2])/C=C\\C([O-:3])=[O:4]"}, "about": "An equilibrium in water at 25 °C and infinite dilution, of the sort that decides what wet etches, cleans and polishes dissolve and keep in solution. A complex here has one central atom, and is given in its lowest form found, with whatever number of bound waters that has. Ions and ligands are crossed to fill series, so many of these species would really precipitate, polymerise or react further, or form too slowly to be seen, and none of that is considered.", "series": ["Binding of C₄H₂O₄²⁻, to give M(III) with 1 × maleate, at a net charge of +1", "Binding of L, with a charge of −2, to give Al(III) with 1 × L, at a net charge of +1", "Binding of C₄H₂O₄²⁻, to give Al(III) with n × maleate, at a net charge of +3 − 2n"], "method": {"solvent": "There are two models of the water, both inside a continuum. The fuller one gives each solute 12 explicit outer waters, beyond any that are bound to its centre. The other has no outer waters. The continuum has no hydrogen bonds, and hydrates small or highly charged ions too weakly, so without outer waters a reaction that neutralises charge is often too favourable by many powers of ten.", "structures": "The learned potential OrbMol-v2, with a cheap continuum and corrections from DFT, searched the number of bound waters, the donors, the protons' places, the shape and the conformation. The lowest forms were then relaxed in B3LYP-D4 by PySCF, in C-PCM water with SMD's radii, with def2-SVP on H to F, def2-TZVP on heavier atoms (less the main groups' f functions), and diffuse functions on N, chalcogens and halogens. They were ranked by their free energy in ωB97M-V, the main method, less 8 kJ/mol for each bound water, which is our estimate of its gain from outer waters. The lowest was given outer waters, as were any close second and any likely form with one or two more bound waters, which may last only among outer ones. The lowest of those was then taken, by that method and the potential's vibrations, or by DFT's own where those were in doubt. It's used in every method. The model with no outer waters uses the form from which that cluster was begun, which needn't be its own lowest. Except under its clusters, a species is described below as it is with no outer waters.", "outer_waters": "The learned potential searched about 250 arrangements of the outer waters on that form, and B3LYP-D4 relaxed the whole of the likeliest cluster in which the solute keeps its protons and ligands. Its vibrations are from one-sided differences of DFT's forces, less the potential's estimate of their anharmonic error. A solute X has the chemical potential of X(H₂O)₁₂, less that of (H₂O)₁₂ at a twelfth of the liquid's concentration. One minimum so stands for the liquid's many arrangements. Bound waters may come off as it relaxes, which leaves more than 12 outer ones, and those further ones are subtracted at water's own chemical potential. The solute's conformation isn't searched again among the waters, so it may keep an inner hydrogen bond that they would really open. A free ligand, or an ion with only water's ligands, usually has the mean of two or three independent searches. Any CCSD(T) value with outer waters is ωB97M-V's, plus what CCSD(T) changes in the reaction without them, in which each proton is for this counted as H₃O⁺ less H₂O. There is none if a species has another form among the waters.", "free_energies": "All methods share the terms for nuclear motion: a rigid rotor with B3LYP-D4's unscaled harmonic vibrations, from differences of its forces, with Grimme's free-rotor entropy for modes under about 100 cm⁻¹. Small imaginary wavenumbers, which waters' nearly free turns often give, count as real. The terms include the spin's multiplicity and the symmetry number, which for a complex and its clusters is that of its donors on the nearest ideal polyhedron, halved if it's chiral and its ligand isn't. A linear complex has the whole molecule's, if that is larger. Other forms, conformers and orbital degeneracy aren't counted. Solutes are at 1 mol/L, and water is the pure liquid.", "energies": "Final energies are single points by PySCF, in the def2-TZVPD basis with density fitting, in SMD's continuum of water at 25 °C, with SMD18's radii for Br and I and at least 2 Å for each metal. Elements past Kr have def2's scalar-relativistic core potentials, and there is no other relativity, no spin–orbit coupling and no counterpoise correction. The second continuum is C-PCM, with 1.2 times the van der Waals radii (1.32 Å for H, and at least 2.4 Å for metals) and no surface tensions. The values in a vacuum are on the same structures. There most ions with two or more negative charges don't bind their last electrons, which only the basis holds in. CCSD(T) is a composite estimate of its basis limit in a vacuum, with ωB97M-V's solvation energy added: Hartree–Fock in quadruple zeta, MP2's correlation extrapolated from triple and quadruple zeta (both by PySCF), and Psi4's DLPNO-CCSD(T) less its local MP2 in triple zeta, with its normal cut-offs, but for a tight one on pairs and looser ones on triples. The bases are jun-cc-pV(n+d)Z for H, B to F and Al to Cl, cc-pwCVnZ for the d block, and aug-cc-pwCVnZ less its highest diffuse shell for the heavier p block, with core potentials from Cu on. The d block's outer cores and the heavier p block's d shells are correlated, and other cores are frozen. On 14 small reactions of ours, the local approximation was 0.014 eV (0.6% of their mean size) from canonical CCSD(T) on average, and at most 0.04 eV (3%), and bound every complex a little too weakly.", "water": "With outer waters, a water molecule's chemical potential is the step from (H₂O)₁₂ to (H₂O)₁₃, by the means of about 16 searches of each. Without them, it's that of one molecule in the continuum, at 55.34 mol/L.", "properties": "Charges, spins and Wiberg's bond orders are of ωB97M-V's orbitals in SMD, in intrinsic atomic orbitals that are built on the free atoms' Hartree–Fock orbitals. The frontier levels are that calculation's too, where the lowest empty one is often a diffuse state, and the dipole is about the centre of mass.", "tests": "Of 464 species that were searched again with twice the starts, 13 came out over 14 kJ/mol lower with outer waters, which is 2.5 powers of ten in a constant, and 13 as much higher. The largest fall was 25 kJ/mol. Of 925 searches of outer waters on ions that had several, 1 ended over 25 kJ/mol above their middle one, or the lower of two. Such a stray is left out, but wouldn't be noticed in a complex with a ligand, which nearly always has only one. In 189 reactions with no outer waters, ωB97M-V/def2-QZVPPD was 2.9 kJ/mol from the main method on average (4.2% of their free energies' mean size). In 189 reactions with no outer waters, ωB97M-V by Psi4 was 0.9 kJ/mol from the main method on average (1.3% of their free energies' mean size).", "runs": "The runs below include those on rival forms, whose warnings needn't apply to the forms that are used."}, "results": [{"model": "with 12 outer waters", "equation": "[Al(H₂O)₆]³⁺ + C₄H₂O₄²⁻ ⇌ [Al(C₄H₂O₄)(H₂O)₄]⁺ + 2 H₂O", "known_error": "Against 553 binding constants that were measured, or follow from measured constants, ωB97M-V's values with 12 outer waters were 2.5 powers of ten off on average (50% of their mean size), with a mean error of +1.8. The other methods' average misses were: PBE0-D3(BJ) 3.3, r²SCAN-D4 2.9, CCSD(T) 2.5 (on 131). Between like-charged cases that differ only in the ion or the ligand, the 2741 changes were off by 67% of their measured mean size, and 92% of the 1754 of a power of ten or more had the right sign. Within one oxidation state, the 2708 changes were off by 67% of their measured mean size, and 92% of the 1736 of a power of ten or more had the right sign. The check of ωB97M-V, whose marks were 2 powers of ten, 50% and 85%, was missed. For the 172 with a ligand that we class, like this one, as binding by two donors, the mean error was +2.3, with a standard deviation of 1.8. For the 22 with this case's charges, the mean error was +1.6, with a standard deviation of 1.7. For the 10 with this ion, the mean error was +3.8, with a standard deviation of 4.7. For the 2 with this ligand, the mean error was +2.3.", "scatter": "Independent searches of one solute's outer waters scatter by about 6 kJ/mol, which here is a standard deviation of about 1.3 in the value.", "log₁₀ K of binding": {"ωB97M-V": 6.9, "PBE0-D3(BJ)": 7.3, "r²SCAN-D4": 6.6, "CCSD(T)": 8.3}, "agreement": "The 4 methods agree in sign, and span 1.7, or 25% of ωB97M-V's value. They share the structures and the model of the water, whose errors aren't in that spread."}, {"model": "with no outer waters", "equation": "[Al(H₂O)₆]³⁺ + C₄H₂O₄²⁻ ⇌ [Al(C₄H₂O₄)(H₂O)₄]⁺ + 2 H₂O", "known_error": "Against 553 binding constants that were measured, or follow from measured constants, ωB97M-V's values with no outer waters were 9.3 powers of ten off on average (185% of their mean size), with a mean error of +9.3. The other methods' average misses were: PBE0-D3(BJ) 10.0, r²SCAN-D4 10.1, LC-ωPBE-D3(BJ) 10.4, CCSD(T) 9.1 (on 188). Between like-charged cases that differ only in the ion or the ligand, the 2741 changes were off by 121% of their measured mean size, and 93% of the 1754 of a power of ten or more had the right sign. Within one oxidation state, the 2708 changes were off by 120% of their measured mean size, and 93% of the 1736 of a power of ten or more had the right sign. The check of ωB97M-V, whose marks were 2 powers of ten, 50% and 85%, was missed. For the 172 with a ligand that we class, like this one, as binding by two donors, the mean error was +9.8, with a standard deviation of 4.6. For the 22 with this case's charges, the mean error was +14.4, with a standard deviation of 6.3. For the 10 with this ion, the mean error was +20.4, with a standard deviation of 11.9. For the 2 with this ligand, the mean error was +9.7.", "log₁₀ K of binding": {"ωB97M-V": 21.6, "PBE0-D3(BJ)": 21.8, "r²SCAN-D4": 21.1, "LC-ωPBE-D3(BJ)": 21.9, "CCSD(T)": 22.9}, "agreement": "The 5 methods agree in sign, and span 1.8, or 8% of ωB97M-V's value. They share the structures and the model of the water, whose errors aren't in that spread.", "in_another_continuum": {"ωB97M-V in C-PCM": 34.2}}], "free_energy's_parts_kJ_per_mol": {"ωB97M-V energy in a vacuum": -2402.5, "ωB97M-V SMD solvation": 2289.8, "B3LYP-D4 nuclear motion, with spin and symmetry": -10.4, "total with no outer waters": -123.1, "ωB97M-V change to the model with outer waters": 83.5, "total with 12 outer waters": -39.6}, "species": [{"species": "[Al(H₂O)₆]³⁺", "spin": "singlet", "coordination_number": 6, "shape": "octahedral", "bonds_to_the_centre": [{"donor": "H₂O", "B3LYP-D4_lengths_Å": [1.901, 1.901, 1.902, 1.902, 1.902, 1.903], "ωB97M-V_bond_orders": [0.38, 0.38, 0.38, 0.38, 0.37, 0.38]}], "ωB97M-V_charges_e": {"Al": 1.6, "H₂O, on average": 0.23}, "most_positive_proton": {"on": "O", "ωB97M-V_charge_e": 0.462, "B3LYP-D4_bond_length_Å": 0.973}, "ωB97M-V_levels_eV": {"highest filled": -13.354, "lowest empty": 0.156}, "ωB97M-V_dipole_D": 2.11, "ωB97M-V_SMD_solvation_energy_kJ_per_mol": -1971.8, "CCSD_T1_diagnostic": 0.008, "B3LYP-D4_zero_point_energy_kJ_per_mol": 400.5, "B3LYP-D4_symmetric_stretch_of_the_bonds_to_the_centre_cm⁻¹": 475, "symmetry_number": 24, "searched": {"relaxations by the learned potential": 264, "constitutions ranked by DFT": 7, "forms that DFT began to relax": 2}, "its_clusters_with_outer_waters": [{"hydrogen_bonds_given_to_the_outer_waters": 12, "hydrogen_bonds_taken_from_them": 1, "ωB97M-V_charge_on_them_e": 1.05, "B3LYP-D4_bonds_to_the_centre_Å": {"H₂O": [1.897, 1.899, 1.904, 1.906, 1.91, 1.936]}, "ωB97M-V_chemical_potential_less_that_with_no_outer_waters_kJ_per_mol": -100.9}, {"hydrogen_bonds_given_to_the_outer_waters": 12, "hydrogen_bonds_taken_from_them": 1, "ωB97M-V_charge_on_them_e": 1.06, "B3LYP-D4_bonds_to_the_centre_Å": {"H₂O": [1.897, 1.903, 1.908, 1.912, 1.913, 1.917]}, "ωB97M-V_chemical_potential_less_that_with_no_outer_waters_kJ_per_mol": -102.1}, {"hydrogen_bonds_given_to_the_outer_waters": 12, "hydrogen_bonds_taken_from_them": 1, "ωB97M-V_charge_on_them_e": 1.04, "B3LYP-D4_bonds_to_the_centre_Å": {"H₂O": [1.903, 1.906, 1.907, 1.907, 1.916, 1.925]}, "ωB97M-V_chemical_potential_less_that_with_no_outer_waters_kJ_per_mol": -100.4}]}, {"species": "C₄H₂O₄²⁻", "spin": "singlet", "ωB97M-V_most_negative_donor's_charge_e": -0.79, "ωB97M-V_levels_eV": {"highest filled": -9.112, "lowest empty": 1.179}, "ωB97M-V_dipole_D": 7.71, "ωB97M-V_SMD_solvation_energy_kJ_per_mol": -893.0, "CCSD_T1_diagnostic": 0.019, "B3LYP-D4_zero_point_energy_kJ_per_mol": 148.7, "symmetry_number": 1, "searched": {"relaxations by the learned potential": 176, "constitutions ranked by DFT": 1, "forms that DFT began to relax": 2}, "its_clusters_with_outer_waters": [{"hydrogen_bonds_given_to_the_outer_waters": 0, "hydrogen_bonds_taken_from_them": 9, "ωB97M-V_charge_on_them_e": -0.61, "ωB97M-V_chemical_potential_less_that_with_no_outer_waters_kJ_per_mol": -40.2}, {"hydrogen_bonds_given_to_the_outer_waters": 0, "hydrogen_bonds_taken_from_them": 8, "ωB97M-V_charge_on_them_e": -0.58, "ωB97M-V_chemical_potential_less_that_with_no_outer_waters_kJ_per_mol": -35.7}, {"hydrogen_bonds_given_to_the_outer_waters": 0, "hydrogen_bonds_taken_from_them": 9, "ωB97M-V_charge_on_them_e": -0.61, "ωB97M-V_chemical_potential_less_that_with_no_outer_waters_kJ_per_mol": -31.8}]}, {"species": "[Al(C₄H₂O₄)(H₂O)₄]⁺", "spin": "singlet", "coordination_number": 6, "shape": "octahedral", "opposite_each_other": ["H₂O and H₂O", "H₂O and carboxyl O of C₄H₂O₄", "H₂O and carboxyl O of C₄H₂O₄"], "bonds_to_the_centre": [{"donor": "carboxyl O of C₄H₂O₄", "B3LYP-D4_lengths_Å": [1.82, 1.82], "ωB97M-V_bond_orders": [0.46, 0.46]}, {"donor": "H₂O", "B3LYP-D4_lengths_Å": [1.942, 1.947, 1.949, 1.952], "ωB97M-V_bond_orders": [0.35, 0.35, 0.35, 0.34]}], "ωB97M-V_charges_e": {"Al": 1.5, "C₄H₂O₄": -1.36, "H₂O, on average": 0.22}, "most_positive_proton": {"on": "O", "ωB97M-V_charge_e": 0.454, "B3LYP-D4_bond_length_Å": 0.973}, "ωB97M-V_levels_eV": {"highest filled": -10.219, "lowest empty": 0.283}, "ωB97M-V_dipole_D": 24.04, "ωB97M-V_SMD_solvation_energy_kJ_per_mol": -513.4, "CCSD_T1_diagnostic": 0.0138, "B3LYP-D4_zero_point_energy_kJ_per_mol": 427.8, "symmetry_number": 2, "searched": {"relaxations by the learned potential": 220, "constitutions ranked by DFT": 28, "forms that DFT began to relax": 9}, "other_forms": [{"form": "[Al(C₄H₂O₄)(H₂O)₅]⁺", "spin": "singlet", "shape": "octahedral", "donors": {"carboxyl O of C₄H₂O₄": 1, "H₂O": 5}, "free_energy_above_it_with_no_outer_waters_kJ_per_mol": {"ωB97M-V": 10.9, "PBE0-D3(BJ)": 7.5, "r²SCAN-D4": 1.5, "LC-ωPBE-D3(BJ)": 13.9}}, {"form": "[Al(C₄H₃O₄)(OH)(H₂O)₄]⁺", "spin": "singlet", "shape": "octahedral", "donors": {"carboxyl O of C₄H₃O₄": 1, "OH": 1, "H₂O": 4}, "the_ligands'_movable_protons_are_on": {"carboxyl O": 1}, "free_energy_above_it_with_no_outer_waters_kJ_per_mol": {"ωB97M-V": 14.0, "PBE0-D3(BJ)": 14.1, "r²SCAN-D4": 9.1, "LC-ωPBE-D3(BJ)": 19.1}}], "B3LYP-D4_harmonic_wavenumbers_cm⁻¹": "45 60 73 90 107 132 149 168 173 188 214 234 245 260 269 287 294 305 316 339 362 386 397 399 428 451 484 507 518 597 668 674 696 716 734 752 763 858 868 949 1010 1027 1222 1346 1418 1424 1588 1598 1606 1611 1632 1639 1715 3176 3190 3730 3732 3739 3741 3798 3799 3810 3812", "B3LYP-D4_atoms_Å": "Al 0.000 0.000 0.000; O -1.079 2.719 2.732; C -1.251 1.802 1.920; O -0.261 1.257 1.290; C -2.657 1.349 1.675; C -3.138 0.136 1.352; C -2.426 -1.163 1.123; O -1.258 -1.185 0.570; O -3.011 -2.201 1.458; H -3.389 2.133 1.892; H -4.226 0.021 1.332; O -1.233 0.818 -1.269; O 0.566 -1.305 -1.322; O 1.337 1.168 -0.798; O 1.344 -0.817 1.156; H -2.036 0.338 -1.532; H -0.888 1.263 -2.060; H 0.056 -2.132 -1.364; H 0.738 -1.032 -2.239; H 1.572 1.967 -0.295; H 2.165 0.806 -1.157; H 1.661 -0.297 1.913; H 2.118 -1.262 0.771", "forms_compared_with_outer_waters": {"about": "Each is from its own search, and as DFT left it. Their free energies are by ωB97M-V and the learned potential's vibrations, and are unsure by about 10 kJ/mol. ", "forms": [{"form": "[Al(C₄H₂O₄)(H₂O)₄]⁺", "spin": "singlet", "shape": "octahedral", "donors": {"carboxyl O of C₄H₂O₄": 2, "H₂O": 4}, "free_energy_kJ_per_mol": 0}, {"form": "[Al(C₄H₂O₄)(H₂O)₅]⁺", "spin": "singlet", "shape": "octahedral", "donors": {"carboxyl O of C₄H₂O₄": 1, "H₂O": 5}, "free_energy_kJ_per_mol": 3}]}, "its_clusters_with_outer_waters": [{"hydrogen_bonds_given_to_the_outer_waters": 8, "hydrogen_bonds_taken_from_them": 3, "ωB97M-V_charge_on_them_e": 0.52, "B3LYP-D4_bonds_to_the_centre_Å": {"carboxyl O of C₄H₂O₄": [1.845, 1.856], "H₂O": [1.88, 1.926, 1.941, 1.945]}, "ωB97M-V_chemical_potential_less_that_with_no_outer_waters_kJ_per_mol": -71.6}], "the_first_cluster's_B3LYP-D4_atoms_Å": "Al 0.000 0.000 0.000; O -1.869 2.544 2.465; C -1.421 1.429 2.130; O -0.557 1.307 1.195; C -1.899 0.250 2.931; C -2.149 -1.026 2.583; C -2.008 -1.676 1.250; O -1.510 -1.025 0.266; O -2.396 -2.858 1.114; H -2.127 0.531 3.964; H -2.546 -1.691 3.354; O -0.990 0.865 -1.428; O 0.646 -1.297 -1.297; O 1.538 1.040 -0.295; O 0.927 -0.988 1.369; H -1.519 0.215 -1.971; H -0.485 1.426 -2.073; H 0.032 -2.052 -1.467; H 0.962 -0.940 -2.169; H 1.483 2.023 -0.452; H 2.342 0.661 -0.746; H 1.826 -0.669 1.647; H 1.015 -1.968 1.196; O 0.511 2.377 -3.082; H 0.821 2.993 -2.376; H 0.073 2.922 -3.753; O 1.128 -3.596 0.822; H 0.552 -4.036 1.497; H 0.640 -3.701 -0.011; O 4.704 1.540 0.527; H 4.493 1.079 -0.311; H 5.671 1.519 0.593; O 1.685 -0.105 -3.469; H 1.308 0.806 -3.460; H 1.598 -0.429 -4.378; O 3.438 -0.335 2.067; H 3.922 0.402 1.614; H 3.707 -0.313 2.998; O -2.383 -1.004 -2.766; H -2.222 -1.038 -3.721; H -2.038 -1.856 -2.417; O 3.745 -2.356 0.140; H 2.932 -2.882 0.259; H 3.742 -1.752 0.914; O 3.636 -0.098 -1.482; H 3.637 -0.985 -1.047; H 3.161 -0.201 -2.333; O -0.811 4.507 0.797; H -1.201 3.805 1.376; H -1.556 4.846 0.277; O 1.217 3.629 -0.764; H 1.963 4.231 -0.623; H 0.471 3.966 -0.196; O -0.718 -4.555 2.604; H -0.959 -5.491 2.532; H -1.453 -4.066 2.175; O -1.236 -3.264 -1.475; H -1.695 -3.266 -0.603; H -1.233 -4.179 -1.794"}], "run_times": ["a search by a learned potential (OrbMol-v2, with a cheap continuum), with single points by B3LYP-D4 in C-PCM water in PySCF, 3 runs (3 to 22 atoms): 18 to 154 s each on 8 vCPUs (AMD EPYC).", "relaxation of the likeliest forms by B3LYP-D4 in C-PCM water, in PySCF, 2 runs (19 to 26 atoms): 181 to 806 s each on 8 vCPUs (AMD EPYC).", "a search by a learned potential (OrbMol-v2, with a cheap continuum), with single points and forces by B3LYP-D4 in C-PCM water in PySCF (22 atoms): 209 s on 8 vCPUs (AMD EPYC).", "relaxation of the likeliest forms by B3LYP-D4 in C-PCM water, in PySCF, 2 runs (3 to 10 atoms): 17 to 430 s each on 4 vCPUs (AMD EPYC).", "vibrations by B3LYP-D4 in C-PCM water, in PySCF, 2 runs (3 to 10 atoms): 5 to 171 s each on 4 vCPUs (AMD EPYC, Intel Xeon).", "def2-TZVPD single points in PySCF, in four functionals in SMD water, and in ωB97M-V also in C-PCM and a vacuum, 5 runs (3 to 23 atoms): 11 to 1,140 s each on 4 vCPUs (AMD EPYC, Intel Xeon).", "vibrations by B3LYP-D4 in C-PCM water, in PySCF, 4 runs (19 to 26 atoms): 289 to 999 s each on 16 vCPUs (AMD EPYC).", "a search of outer waters by a learned potential (OrbMol-v2, with a cheap continuum), 8 runs (46 to 62 atoms): 555 to 1,161 s each on 32 vCPUs (AMD EPYC, Intel Xeon).", "relaxation with outer waters by B3LYP-D4 in C-PCM water, in PySCF, 7 runs (46 to 59 atoms): 665 to 1,508 s each on 16 vCPUs (AMD EPYC).", "vibrations with outer waters by B3LYP-D4 in C-PCM water, in PySCF, 12 runs (46 to 59 atoms): 1,519 to 2,334 s each on 32 vCPUs (AMD EPYC).", "def2-TZVPD single points in PySCF, in three functionals in SMD water, 6 runs (46 to 55 atoms): 734 to 2,255 s each on 16 vCPUs (AMD EPYC, Intel Xeon).", "a search by a learned potential (OrbMol-v2, with a cheap continuum), with single points and forces by B3LYP-D4 in C-PCM water in PySCF (26 atoms): 626 s on 16 vCPUs (AMD EPYC).", "def2-TZVPD single points in PySCF, in four functionals in SMD water, and in ωB97M-V also in C-PCM and a vacuum, 3 runs (26 atoms): 551 to 747 s each on 8 vCPUs (AMD EPYC).", "def2-TZVPD single points in PySCF, in three functionals in SMD water, 2 runs (59 to 62 atoms): 956 to 1,237 s each on 32 vCPUs (AMD EPYC).", "relaxation with outer waters by B3LYP-D4 in C-PCM water, in PySCF (62 atoms): 1,285 s on 32 vCPUs (AMD EPYC)."]}